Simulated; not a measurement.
{"what": "The passage of one Fe atom through monolayer 1H-MoSe₂ with two Se vacancies, one in each face and as close as they can be.", "series": ["Metals through monolayer 1H-MoSe₂ with two Se vacancies, one in each face and as close as they can be (the metal changes)", "Fe through openings in monolayer 1H-MoSe₂ (the opening changes)", "Fe through sheets with two chalcogen vacancies, one in each face and as close as they can be (the sheet changes)"], "method": "Plane-wave PAW DFT in our DFT code, with a smooth cutoff about 510 eV, Gaussian smearing of 0.01 eV, a dipole correction and a search for lower electronic states at each minimum and top. Structures, and every value that names no other method, are from r²SCAN+rVV10 on Γ alone, at its own lattice constant. The values of HSE06+rVV10, rev-vdW-DF2, RPBE are single points at those structures, and not their own minima or saddles. HSE06's rVV10 has our DFT code's own fitted damping. RPBE has no dispersion. Each value under energies includes the change that r²SCAN+rVV10 gave on a Γ-centred 3×3 k-mesh. The periodic cell is neutral, with one guest, and the sheet free-standing, with no substrate, metal film or field. Energies are static, with no zero-point or thermal terms, and with collinear spin and no spin–orbit coupling.", "search": "The learned potential PET-MAD-S 1.6 proposed the structures: it dropped the atom on up to ten spots of each face (or of one, where they're alike) and put it at 16 random places in the sheet, all within 2.5 Å of the defect's middle, and relaxed 12 ways through, of which 3 had their minima relaxed in DFT. The minima and tops given here were then relaxed in r²SCAN+rVV10, with every atom free and the cell fixed, the tops by a climbing elastic band. The atom was also dropped into the widest channel in r²SCAN+rVV10 itself. The path is the lowest over all those hops, which may be joined through copies by symmetry. Hops that looked far lower than the highest weren't climbed. No path was tried on which the atom stays behind in place of one of the sheet's, so a lower route may exist. The landings and the path were chosen on the coarser k-mesh. In choosing the deepest minimum, one more within 0.15 eV of the lowest was also compared on the finer one.", "lab_check": "The barriers are unchecked, as we found no measured one for a metal's passage through a known opening. Against related measurements, mostly on supported sheets or bulk crystals, r²SCAN+rVV10 missed two of our marks. Taking a top under the free atom's energy plus 0.3 eV as passable, it gave 4 of 5 reported outcomes (3 of them inferred with DFT's help), but not the only one that was blocked, Au at bilayer silica. For K on graphene it gave a binding 46% (0.46 eV) stronger, and a height just over 7% lower, than those on graphite, against marks of 25% and 7%. It met our marks on 6 bond lengths in graphene's holes (1.2% off on average; 4 are EXAFS fits of N-doped carbon powders) and on adatoms' sites and magnetism (5 of 6 right, but not Co's site).", "known_errors": "The search can miss a lower path or minimum. A second one, with other random starts and twice the effort, moved 5 of 58 random cases' barriers by over 0.1 eV: one down by 0.4 eV (53%), and four up by 8 to 14%. Another learned potential led DFT to a barrier over 0.1 eV lower in 2 of 27 (by 4 to 5%), and to such a deeper minimum in 1 of 28 (by 7% of its binding). Cells about twice as large moved 10 barriers by 0.05 eV on average (1.5% of their mean, but 45% of the smallest), and their binding energies by up to 7%, though the cases that depend most on the k-mesh weren't among them. In 4 cases VASP, on the same structures, differed by up to 0.02 eV in the barrier (at most 8%) and up to 0.13 eV in the binding energy (29% of that one).", "definitions": "A minimum counts if the guest has pulled none of the sheet's atoms from its place and lies within 3.3 Å of the defect's axis, or else only where no other was found. A landing is the lowest such one that an atom dropped from that side relaxed into, which can lie within the sheet, or at which the proposed paths stopped at over 2.2 Å from the middle on that side, if the way from there has the same top. A barrier is the path's top over that landing, so it leaves out the energy to get away again afterwards. The binding energy is the free atom's and the empty sheet's, less that of the deepest minimum that counts, which needn't lie on the path. A height is over the sheet's middle plane, as that lies about the atom. The solid metal is bcc Fe.", "empty_sheet": {"cell": "Mo27Se52", "unstrained_lattice_constant_A": 3.304, "faces_are_alike": true, "widest_straight_channel_radius_to_the_nuclei_A": 1.78, "cell_moment_muB": {"r²SCAN+rVV10": 0.0, "HSE06+rVV10": 0.0, "rev-vdW-DF2": 0.0, "RPBE": 0.0}, "highest_filled_and_lowest_empty_level_from_the_upper_vacuum_eV": {"r²SCAN+rVV10": [-5.6, -4.43], "HSE06+rVV10": [-5.84, -4.25]}, "about": "This is the lowest form that was found from starts near the plain cut. One whose atoms have hopped to other sites could be lower.", "largest_move_as_the_opening_relaxed_A": 0.28}, "free_atom_moment_muB": {"r²SCAN+rVV10": 4.0, "HSE06+rVV10": 4.0, "rev-vdW-DF2": 4.0, "RPBE": 4.0}, "outcome": "In r²SCAN+rVV10 the cell's moment is 2 μB at the upper landing and 0 at the top, so the barrier assumes that the spin changes freely on the way. In r²SCAN+rVV10 the opening holds the atom 2.0 eV more tightly than the perfect sheet does, so getting away costs more than passing.", "energies": {"barrier_from_above_eV": {"r²SCAN+rVV10": 1.61, "HSE06+rVV10": 1.78, "rev-vdW-DF2": 1.27, "RPBE": 1.51}, "binding_energy_eV": {"r²SCAN+rVV10": 3.64, "HSE06+rVV10": 3.21, "rev-vdW-DF2": 3.63, "RPBE": 2.92}, "top_over_the_free_atom_eV": {"r²SCAN+rVV10": -2.03, "HSE06+rVV10": -1.42, "rev-vdW-DF2": -2.36, "RPBE": -1.41}, "deepest_minimum_over_the_solid_metal_eV": {"r²SCAN+rVV10": 1.24}, "top_over_the_solid_metal_eV": {"r²SCAN+rVV10": 2.85}, "deepest_minimum_over_an_adatom_on_the_perfect_sheet_eV": {"r²SCAN+rVV10": -1.97, "HSE06+rVV10": -2.47, "rev-vdW-DF2": -1.78, "RPBE": -1.75}, "top_over_an_adatom_on_the_perfect_sheet_eV": {"r²SCAN+rVV10": -0.36, "HSE06+rVV10": -0.69, "rev-vdW-DF2": -0.5, "RPBE": -0.24}}, "agreement": {"barrier_from_above": "The 4 functionals span 0.51 eV (32% of r²SCAN+rVV10's value), and agree on the sign.", "binding_energy": "The 4 functionals span 0.72 eV (20% of r²SCAN+rVV10's value), and agree on the sign.", "top_over_the_free_atom": "The 4 functionals span 0.95 eV (47% of r²SCAN+rVV10's value), and agree on the sign."}, "rates": {"about": "log₁₀ of the passages a second of an atom at the upper landing, by Arrhenius's law with an assumed, and not calculated, attempt frequency of 10¹³ per second. It leaves out getting away on the far side, and the atom's leaving by easier ways.", "at_100_C": {"r²SCAN+rVV10": -8.7, "HSE06+rVV10": -11.0, "rev-vdW-DF2": -4.2, "RPBE": -7.4, "spread_in_decades": 6.9}, "at_400_C": {"r²SCAN+rVV10": 0.9, "HSE06+rVV10": -0.3, "rev-vdW-DF2": 3.5, "RPBE": 1.7, "spread_in_decades": 3.8}}, "landing_from_above": {"height_A": 1.76, "nearest_neighbours_A": {"Mo": [2.46, 2.46, 2.59]}, "guest_hirshfeld_moment_muB": 3.02, "guest_bader_charge_e": 0.34, "largest_move_of_a_sheet_atom_A": 0.21, "cell_moment_muB": {"r²SCAN+rVV10": 2.0, "HSE06+rVV10": 2.0, "rev-vdW-DF2": 2.0, "RPBE": 2.0}, "highest_filled_and_lowest_empty_level_from_the_upper_vacuum_eV": {"r²SCAN+rVV10": [-4.84, -4.29], "HSE06+rVV10": [-5.23, -4.13]}}, "top_of_the_path": {"height_A": -0.0, "nearest_neighbours_A": {"Mo": [2.23, 2.23, 2.48, 3.03], "Se": [2.6, 2.6, 2.61, 2.61]}, "guest_hirshfeld_moment_muB": 2.24, "guest_bader_charge_e": 0.21, "sheet_bonds_opened": ["Mo–Mo from 2.82 to 4.22 Å"], "largest_move_of_a_sheet_atom_A": 0.7, "cell_moment_muB": {"r²SCAN+rVV10": 0.0, "HSE06+rVV10": 0.0, "rev-vdW-DF2": 0.0, "RPBE": 0.0}, "highest_filled_and_lowest_empty_level_from_the_upper_vacuum_eV": {"r²SCAN+rVV10": [-5.14, -4.78], "HSE06+rVV10": [-5.55, -4.59]}, "energy_of_bending_the_sheet_alone_eV": 3.06}, "path": {"about": "From above to below, in r²SCAN+rVV10, without the finer mesh. Energies count from the landing from above, and the images' include the smearing's entropy.", "steps": [{"minimum_eV": 0.0, "height_A": 1.76, "nearest_neighbours_A": {"Mo": [2.46, 2.46, 2.59]}}, {"hop": "climbed", "top_eV": 1.62, "images_height_A": [1.76, 1.75, 1.32, 0.68, -0.0, -0.72, -1.31, -1.77, -1.76], "images_eV": [0.0, 0.0, 0.46, 1.42, 1.62, 1.38, 0.46, 0.0, 0.0], "images_cell_moment_muB": [2.0, 2.0, 2.0, 2.0, 0.0, 0.0, 2.0, 2.0, 2.0]}, {"minimum_eV": 0.0, "height_A": -1.76, "nearest_neighbours_A": {"Mo": [2.46, 2.46, 2.59]}}], "crosses_this_far_from_the_axis_A": 1.5, "higher_paths_tops_eV": [1.74]}, "structures": {"about": "Cartesian positions in Å, from r²SCAN+rVV10, of the guest and of 24 of the sheet's atoms about its way.", "cell": [[14.866, 8.583, 0.0], [-14.866, 8.583, 0.0], [0.0, 0.0, 17.0]], "empty": ["Mo 3.24 -1.87 0.00", "Mo 1.41 0.81 0.00", "Se 3.15 0.02 1.65", "Se 3.15 0.02 -1.65", "Mo 4.89 0.96 0.00", "Mo -1.41 0.81 0.00", "Mo -3.28 3.76 0.00", "Se -1.59 2.72 1.65", "Se -1.59 2.72 -1.65", "Mo 0.00 3.74 0.00", "Se 1.59 2.72 1.65", "Se 1.59 2.72 -1.65", "Se 0.00 5.68 1.65", "Se 0.00 5.68 -1.65", "Mo 3.28 3.76 0.00", "Mo -3.24 -1.87 0.00", "Se -1.56 -2.74 1.65", "Se -1.56 -2.74 -1.65", "Mo 0.00 -1.63 0.00", "Se 1.56 -2.74 1.65", "Se 1.56 -2.74 -1.65", "Mo -4.89 0.96 0.00", "Se -3.15 0.02 1.65", "Se -3.15 0.02 -1.65"], "landing_from_above": ["Fe 0.00 0.29 1.77", "Mo 3.29 -1.88 0.00", "Mo 1.62 0.82 -0.01", "Se 3.27 0.00 1.66", "Se 3.27 -0.02 -1.71", "Mo 4.94 0.94 -0.01", "Mo -1.62 0.82 -0.01", "Mo -3.28 3.77 0.00", "Se -1.61 2.74 1.67", "Se -1.62 2.75 -1.65", "Mo 0.00 3.75 0.00", "Se 1.61 2.74 1.67", "Se 1.62 2.75 -1.65", "Se 0.00 5.68 1.65", "Se 0.00 5.68 -1.64", "Mo 3.28 3.77 0.00", "Mo -3.29 -1.87 0.00", "Se -1.60 -2.74 1.67", "Se -1.58 -2.72 -1.63", "Mo 0.00 -1.64 0.04", "Se 1.60 -2.74 1.67", "Se 1.58 -2.72 -1.63", "Mo -4.94 0.94 -0.01", "Se -3.27 0.00 1.66", "Se -3.27 -0.02 -1.71"], "top_of_the_path": ["Fe 0.00 1.47 0.00", "Mo 3.37 -1.88 0.00", "Mo 2.11 0.74 0.00", "Se 3.50 -0.09 1.80", "Se 3.50 -0.09 -1.80", "Mo 5.07 0.93 0.00", "Mo -2.11 0.74 0.00", "Mo -3.32 3.75 0.00", "Se -1.62 2.71 1.62", "Se -1.62 2.71 -1.62", "Mo 0.00 3.96 0.00", "Se 1.62 2.71 1.62", "Se 1.62 2.71 -1.62", "Se 0.00 5.76 1.71", "Se 0.00 5.76 -1.71", "Mo 3.32 3.75 0.00", "Mo -3.37 -1.88 0.00", "Se -1.59 -2.66 1.63", "Se -1.59 -2.66 -1.63", "Mo 0.00 -1.56 0.00", "Se 1.59 -2.66 1.63", "Se 1.59 -2.66 -1.63", "Mo -5.07 0.93 0.00", "Se -3.50 -0.09 1.80", "Se -3.50 -0.09 -1.80"]}, "run_times": ["relaxation with r²SCAN+rVV10 in our DFT code (3 atoms): 7 s on 8 vCPUs (AMD EPYC).", "starting structures, relaxed by the learned potential PET-MAD-S 1.6 (79 atoms): 41 s on 4 vCPUs (AMD EPYC).", "r²SCAN+rVV10 relaxations in our DFT code, with searches for lower electronic states, 18 runs (79 to 80 atoms): 153 to 1,470 s each on 16 vCPUs (AMD EPYC, Intel Xeon).", "a search for resting places and paths, by the learned potential PET-MAD-S 1.6 (80 atoms): 867 s on 8 vCPUs (Intel Xeon).", "r²SCAN+rVV10 climbing elastic band in our DFT code, with a search for lower electronic states at its top, 2 runs (80 atoms): 2,002 to 2,748 s each on 16 vCPUs (AMD EPYC).", "single points in our DFT code, with searches for lower electronic states, by r²SCAN+rVV10, rev-vdW-DF2, RPBE, 5 runs (1 to 80 atoms): 396 to 1,839 s each on 16 vCPUs (AMD EPYC, AMD EPYC 9755).", "HSE06+rVV10 single point in our DFT code, started from r²SCAN+rVV10's, with searches for lower electronic states, 4 runs (1 to 80 atoms): 28 to 113 s each on one H200.", "single points in our DFT code, with searches for lower electronic states, by r²SCAN+rVV10 (79 atoms): 272 s on 16 vCPUs (AMD EPYC).", "r²SCAN+rVV10 relaxation of the solid metal in our DFT code (1 atoms): 9 s on 8 vCPUs (AMD EPYC)."]}